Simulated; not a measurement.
{"formula": "YAuSn", "space_group": "F-43m", "property": "Mössbauer parameters", "of": {"nucleus": "197Au"}, "method": {"name": "r²SCAN", "program": "dft", "known_error": "In our tests on ten salts, and no alloy, its splittings missed the measured ones by 0.4 mm/s on average, and by as much where they were small."}, "notes": ["The parameters are for atoms at rest. They are calculated with harder PAW data than usual. Velocities are for the γ ray of 77.3 keV.", "The line was fitted to shifts from −1.47 to +2.45 mm/s, so one outside that range may be further off.", "The values leave out spin–orbit coupling.", "The remaining notes are on the crystal's structure and ground state.", "In an intermetallic compound, boride, carbide or silicide of a transition metal, the gap in r²SCAN can be too wide as well as too narrow.", "With spin–orbit coupling a gap in r²SCAN is usually too narrow, so it needn't be nearer the real one than the gap without."], "structure": {"cell": {"a": 6.697}, "sites": [["Y", "4a", 0, 0, 0], ["Au", "4c", 0.25, 0.25, 0.25], ["Sn", "4b", 0.5, 0.5, 0.5]], "relaxed_in": "r²SCAN", "starting_structure": "a calculated one from the Alexandria database"}, "values": {"sites": {"Au": {"isomer_shift_mm_per_s": null, "quadrupole_splitting_mm_per_s": 0}}}, "ground_state": {"method": "r²SCAN", "program": "dft", "energy_above_hull_meV_per_atom": 0, "magnetic_order": "none"}, "notes_on_the_results": {"notes": ["At Au the isomer shift comes out as +4.62 mm/s.", "By Löwdin's projections, Au's d orbitals hold 9.54 electrons. These counts move charge from anions to cations, so they compare only between sites with like neighbours, and to about 0.03 electron.", "The isomer shift is against a source in Pt, from the density at the nucleus by a straight line that is fitted to the measured shifts of 12 sites. It misses those by nearly a fifth of their range, so the shift isn't given as a value.", "The remaining notes are on the crystal's structure and ground state.", "Spin–orbit coupling takes the ground state's density of states at the Fermi level from 0.00 to 0.03 per eV per atom."]}, "run_times": {"this_property": ["r²SCAN single point with electric field gradients (3 atoms, 8×8×8 k-mesh, 800 eV cutoff): 7 s on 4 vCPUs (AMD EPYC).", "r²SCAN single point (3 atoms, 8×8×8 k-mesh): 4 s on 4 vCPUs (AMD EPYC).", "Together these used 44 vCPU-seconds."]}}